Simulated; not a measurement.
{"formula": "CsAgNpSe3", "space_group": "Cmcm", "property": "band gap", "method": {"name": "HSE06, without phonons or spin–orbit coupling", "program": "dft", "known_error": "We have no test on such magnets, and in our tests on four magnetic dioxides of actinides HSE06 missed the measured gap by 0.3 eV on average."}, "notes": ["The least direct gap is taken within one spin.", "Spin–orbit coupling, which is left out, splits a partly filled f shell, and may change this gap markedly.", "Coordinates of k are in the reciprocal axes of the conventional cell.", "The remaining notes are on the crystal's structure and ground state.", "A partly filled 5f shell has several states in r²SCAN, and a calculation can end in one that is up to 0.1 eV per atom above the lowest, with another gap and another ranking of the magnetic orders.", "The ground state's moments on neptunium are the spins alone, without the orbital moments that spin–orbit coupling brings. The real moments on neptunium, and their order, may be quite different, or they may vanish.", "r²SCAN puts the filled 5f levels of neptunium too high and the empty ones too low, so the real gap may be much wider than r²SCAN's.", "r²SCAN+rVV10 can choose the wrong magnetic order, or give one to a crystal that really has none."], "caution": "The crystal's structure or ground state is in some doubt; see the notes after the results.", "structure": {"cell": {"a": 4.237, "b": 15.598, "c": 10.841}, "sites": [["Cs", "4c", 0, 0.255, 0.25], ["Ag", "4c", 0, 0.5421, 0.25], ["Np", "4a", 0, 0, 0], ["Se", "4c", 0, 0.9409, 0.25], ["Se", "8f", 0, 0.3795, 0.5395]], "relaxed_in": "r²SCAN+rVV10", "starting_structure": "a guess, made by putting other elements into another crystal's structure, and relaxing or resizing it with learned potentials"}, "values": {"band_gap_eV": 1.62, "gap_type": "between opposite spins", "valence_top_at": "Γ", "conduction_bottom_at": "zone-boundary point k = (0.5, 0.5, 0)", "least_direct_gap_eV": 1.72, "least_direct_gap_at": "zone-boundary point k = (0.5, 0.5, 0)", "band_gap_with_spin_orbit_eV": null}, "ground_state": {"method": "r²SCAN+rVV10", "program": "dft", "energy_above_hull_meV_per_atom": 0, "band_gap_eV": 0.79, "band_gap_with_spin_orbit_eV": 0.66, "magnetic_order": "ferromagnetic", "kind_of_order_is_decided_in_this_method": false}, "notes_on_the_results": {"notes": ["The valence top is in the minority spin, and the conduction bottom in the other.", "HSE06 with spin–orbit coupling isn't set up here for magnets. The change that the coupling makes in r²SCAN+rVV10 would leave a gap of 1.49 eV, but what it does to this partly filled shell there needn't hold in HSE06.", "The remaining notes are on the crystal's structure and ground state.", "The magnetic order is undecided, since the states that were compared may fill their orbitals differently."]}, "run_times": {"this_property": ["HSE06 single point with band energies, with its SCF unconverged, 2 runs (12 atoms, 24 k-points, bands at 5 k-points, spin-polarised): 86 s to 5.5 min each on 16 vCPUs.", "PBEsol+U single point, 2 runs (12 atoms, 10 k-points, spin-polarised): 26 s to 6.7 min each on 4 vCPUs (Intel Xeon).", "PBEsol+U search for the lowest filling of the orbitals (12 atoms, 10 k-points, spin-polarised, light settings): 9.2 min on 4 vCPUs (Intel Xeon).", "HSE06 single point with band energies (12 atoms, 24 k-points, bands at 5 k-points, spin-polarised): 38 min on 16 vCPUs (Intel Xeon).", "Together these used 13 vCPU-hours."]}}